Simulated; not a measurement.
{"formula": "Mn3OF6", "space_group": "P1", "property": "band gap", "method": {"name": "HSE06, without phonons or spin–orbit coupling", "program": "dft", "known_error": "In our tests on 44 magnetic insulators of 3d metals, HSE06 missed the measured gap, mostly an edge of absorption, by 0.7 eV on average, and was usually too wide."}, "notes": ["Coordinates of k are in the reciprocal axes of the conventional cell.", "The remaining notes are on the crystal's structure and ground state.", "r²SCAN+U can choose the wrong magnetic order, or give one to a crystal that really has none."], "caution": "The crystal's structure or ground state is in some doubt; see the notes after the results.", "values": {"band_gap_eV": 1.52, "gap_type": "direct", "valence_top_at": "zone-boundary point k = (0, 0, 0.5)", "conduction_bottom_at": "zone-boundary point k = (0, 0, 0.5)", "least_direct_gap_eV": 1.52, "sizes_of_the_largest_moments_within_atomic_spheres_μB": {"Mn": 4.21, "O": 0.13, "F": 0.11}}, "structure": {"cell": {"a": 4.726, "b": 10.107, "c": 11.422, "alpha": 65.75, "beta": 79.21, "gamma": 90.03}, "sites": [["Mn", "1a", 0, 0, 0], ["Mn", "1a", 0.0052, 0.7835, 0.8651], ["Mn", "1a", 0.1604, 0.1243, 0.7076], ["Mn", "1a", 0.2825, 0.4667, 0.5681], ["Mn", "1a", 0.3212, 0.3215, 0.3351], ["Mn", "1a", 0.4248, 0.6864, 0.1456], ["Mn", "1a", 0.4618, 0.4989, 0.0077], ["Mn", "1a", 0.6057, 0.2942, 0.8546], ["Mn", "1a", 0.6237, 0.634, 0.6867], ["Mn", "1a", 0.6984, 0.9787, 0.5426], ["Mn", "1a", 0.826, 0.8213, 0.3297], ["Mn", "1a", 0.9069, 0.1873, 0.1409], ["O", "1a", 0.4496, 0.4607, 0.7062], ["O", "1a", 0.6565, 0.6583, 0.0048], ["O", "1a", 0.806, 0.1648, 0.998], ["O", "1a", 0.9076, 0.9891, 0.8501], ["F", "1a", 0.053, 0.2146, 0.2724], ["F", "1a", 0.1069, 0.4256, 0.4502], ["F", "1a", 0.1581, 0.0128, 0.1358], ["F", "1a", 0.1624, 0.7148, 0.2751], ["F", "1a", 0.165, 0.5143, 0.1345], ["F", "1a", 0.2228, 0.8264, 0.0097], ["F", "1a", 0.2516, 0.3357, 1.0025], ["F", "1a", 0.3037, 0.6437, 0.8313], ["F", "1a", 0.3629, 0.1333, 0.8544], ["F", "1a", 0.3839, 0.9655, 0.7027], ["F", "1a", 0.4466, 0.2743, 0.5896], ["F", "1a", 0.4677, 0.8231, 0.557], ["F", "1a", 0.4937, 0.1384, 0.44], ["F", "1a", 0.5557, 0.6357, 0.4521], ["F", "1a", 0.5645, 0.521, 0.2671], ["F", "1a", 0.6528, 0.0202, 0.2667], ["F", "1a", 0.6218, 0.3342, 0.1515], ["F", "1a", 0.7104, 0.8334, 0.1496], ["F", "1a", 0.7542, 0.484, 0.8716], ["F", "1a", 0.828, 0.7885, 0.7089], ["F", "1a", 0.9415, 0.1023, 0.5692], ["F", "1a", 0.9607, 0.2911, 0.7141], ["F", "1a", 0.9812, 0.9115, 0.4439], ["F", "1a", 0.9824, 0.5993, 0.5975]], "relaxed_in": "r²SCAN+U (U = 1.7 eV on Mn)", "starting_structure": "a calculated one from the Materials Project"}, "ground_state": {"method": "r²SCAN+U", "program": "dft", "energy_above_hull_meV_per_atom": 76, "band_gap_eV": 0.67, "magnetic_order": "ferromagnetic", "kind_of_order_is_decided_in_this_method": false}, "notes_on_the_results": {"notes": ["Both edges belong to the majority spin.", "The remaining notes are on the crystal's structure and ground state.", "The magnetic order is undecided, since the lowest states are too close to rank with confidence.", "The gap depends on the order: in r²SCAN+U and on the same k-points, another state, with opposed spins and no net moment, has a gap that is 0.06 eV wider."]}, "run_times": {"this_property": ["HSE06 single point with band energies (40 atoms, 20 k-points, bands at 8 k-points, spin-polarised): 2.0 min on 32 vCPUs (AMD EPYC)."]}}